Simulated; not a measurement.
{"formula": "Rh2IrO6", "space_group": "P4_2/mnm", "property": "relaxed structure and formation energy", "method": {"name": "r²SCAN", "program": "our DFT code", "known_error": "On oxides and halides in our tests, it missed measured formation enthalpies by 0.07 eV per atom and volumes by 1% on average. Its competing phases and elements may have used any of our builds. Put on one zero, their energies agreed within 0.13 meV per atom in nine of ten, but about one magnetic run in fifty ended in another state."}, "notes": ["A learned potential took the relaxation's first steps, and DFT finished it. No distortion of lower symmetry was looked for, except any that an order of spins or orbitals brings, so the crystal may be unstable against one.", "The values with spin–orbit coupling rest on a further run, with no atom moved and the spins started along c. All the others leave it out. In our tests on six compounds, our DFT code and VASP differed by 0.01 eV per atom on average in the coupling's effect on the formation energy.", "The hull is built from a list of measured and predicted phases of these elements, in the same method. Most of those were relaxed by a learned potential and then loosely by DFT, which in a few left the potential's cell as it was.", "In our tests the cohesive energies of 22 transition metals missed by 0.4 eV per atom on average, and a compound carries its elements' errors in proportion.", "The states at the Fermi level are averaged over about 0.1 eV.", "A label such as O1 counts that element's sites, in the structure's order.", "The formation energy is relative to fcc Rh, fcc Ir and O₂ molecules.", "Our list of phases has no other structure of this formula, so none was compared.", "Without a U, r²SCAN can turn an insulating oxide or halide with moments into a metal.", "r²SCAN can give a metal moments that are too large, or that the real one lacks, and can choose the wrong order."], "caution": "Some of these results are doubtful; see the notes after them.", "structure": {"cell": {"a": 4.491, "c": 9.331}, "sites": [["Rh", "4e", 0, 0, 0.3334], ["Ir", "2a", 0, 0, 0], ["O", "4f", 0.3034, 0.3034, 0], ["O", "8j", 0.3087, 0.3087, 0.3343]], "relaxed_in": "r²SCAN", "before_relaxation": {"source": "a guess, made by putting other elements into another crystal's structure, and relaxing or resizing it with learned potentials", "space_group": "P4_2/mnm", "cell": {"a": 4.502, "c": 9.322}, "sites": [["Rh", "4e", 0, 0, 0.3341], ["Ir", "2a", 0, 0, 0], ["O", "4f", 0.3033, 0.3033, 0], ["O", "8j", 0.308, 0.308, 0.3351]]}}, "values": {"formation_energy_eV_per_atom": -0.979, "energy_above_hull_meV_per_atom": 0, "cohesive_energy_eV_per_atom": 4.87, "band_gap_eV": 0.0, "states_at_fermi_level_per_eV_per_atom": 0.44, "unenhanced_sommerfeld_coefficient_mJ_per_K2_per_mol_of_atoms": 1.05, "density_g_per_cm3": 8.72, "volume_Å3_per_atom": 10.45, "magnetic_order": "ferromagnetic", "kind_of_order_is_decided_in_this_method": false, "net_moment_μB_per_formula_unit": 0.5, "formation_energy_with_spin_orbit_eV_per_atom": -0.995, "band_gap_with_spin_orbit_eV": 0.0, "dimensions_of_bonding": 3, "is_polar": false, "nearest_neighbours_Å": {"Ir–O": 1.93, "Rh–O": 1.96}, "neighbours": {"Rh": "6 O (2 at 1.96, 2 at 1.98 and 2 at 1.99 Å) [RhO₆ octahedron, angles 76 to 103°]", "Ir": "6 O (2 at 1.93 and 4 at 1.97 Å) [IrO₆ octahedron, angles 76 to 104°]", "O1": "1 Ir at 1.93 Å and 2 Rh at 1.99 Å", "O2": "2 Rh at 1.96 and 1.98 Å and 1 Ir at 1.97 Å"}, "shortest_distances_of_other_pairs_Å": {"Rh–Rh": 3.11, "Rh–Ir": 3.11}, "lowest_mixture_of_other_formulas": [{"formula": "RhIrO4", "space_group": "Cmmm", "share_of_atoms": 0.667, "formation_energy_eV_per_atom": -0.981, "structure_is_from": "OQMD"}, {"formula": "RhO2", "space_group": "P4_2/mnm", "share_of_atoms": 0.333, "formation_energy_eV_per_atom": -0.956, "structure_is_from": "the Materials Project"}], "energy_above_that_mixture_meV_per_atom": -7}, "notes_on_the_results": {"notes": ["Through its 6 O, Rh shares edges with 1 Rh and 1 Ir, and corners with 4 Rh (Rh–O–Rh 128°) and 4 Ir. Through its 6 O, Ir shares edges with 2 Rh, and corners with 8 Rh.", "The relaxed crystal is itself among the listed phases, one built by analogy with a form of Rh₂OsO₆.", "The magnetic order is undecided, since the lowest states are too close to rank with confidence.", "Its states at the Fermi level have no value with spin–orbit coupling, since the ground state and the further runs with it and without it don't all have the same net moment, which may or may not be the coupling's doing.", "The moments vanish in a run with spin–orbit coupling, so the magnetic order that is given may exist only without it."]}, "run_times": {"relaxation_and_ground_state": ["The learned potential PET-MAD, first guess at the structure, which DFT may not use (18 atoms): 22 s on 4 vCPUs (AMD EPYC).", "Our DFT code, r²SCAN single point, 7 runs (18 atoms): from 8 s (75 k-points, spin-polarised) to 27 s (144 k-points, spin-polarised, light settings) on 4 vCPUs (AMD EPYC), summing to 1.8 min.", "Our DFT code, r²SCAN single point, 8 runs (spin-polarised): from 8 s (18 atoms, 144 k-points, light settings) to 53 s (36 atoms, 256 k-points) on 16 vCPUs (AMD EPYC), summing to 3.0 min.", "Our DFT code, r²SCAN relaxation (18 atoms, 196 k-points, spin-polarised, 5 steps): 15 s on 16 vCPUs (AMD EPYC).", "Our DFT code, r²SCAN single point with band energies (18 atoms, 512 k-points, bands at 126 k-points, spin-polarised): 22 s on 16 vCPUs (AMD EPYC).", "Our DFT code, r²SCAN single point with density of states (18 atoms, 128 k-points, 1,024-point k-mesh for the density of states, spin-polarised): 16 s on 16 vCPUs (AMD EPYC).", "Our DFT code, r²SCAN+SOC single point with density of states, 2 runs (18 atoms, 128 k-points, 1,024-point k-mesh for the density of states): 37 to 68 s each on 16 vCPUs (AMD EPYC).", "Our DFT code, r²SCAN+SOC single point with density of states (18 atoms, 128 k-points, 1,024-point k-mesh for the density of states): 8.5 min on 16 vCPUs (AMD EPYC).", "Together these used 3.9 vCPU-hours."]}}